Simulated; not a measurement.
{"formula": "Sc6Ga5Sb", "space_group": "Cmmm", "property": "Bader charges", "method": {"name": "r²SCAN, with Bader's analysis of the density", "program": "our DFT code", "known_error": "In our tests on over 100 crystals, our DFT code's and VASP's mean charges of an element differed by 0.01 e in the median, and by about 0.3 e at most, in perchlorates, where our DFT code's match a calculation with all the electrons."}, "notes": ["Sites are numbered by element in the order of the structure's list, and are given only where an element's atoms differ by 0.05 e or more.", "A Bader charge is not an oxidation state: in a salt it's usually smaller, and in an alloy it also counts how the atoms share the space.", "Our own script averages the atoms' charges, and gives any maximum of the density on a bond between two like atoms of a non-metal or metalloid to those atoms.", "Electrons between the atoms, as in an electride, count as an atom's unless the density has a maximum there.", "The values leave out spin–orbit coupling.", "The remaining notes are on the crystal's structure and ground state.", "r²SCAN can give a metal moments that are too large, or that the real one lacks, and can choose the wrong order."], "structure": {"cell": {"a": 4.344, "b": 13.134, "c": 8.142}, "sites": [["Sc", "4k", 0, 0, 0.2407], ["Sc", "8n", 0, 0.3321, 0.2419], ["Ga", "2b", 0.5, 0, 0], ["Ga", "4i", 0, 0.1665, 0], ["Ga", "4j", 0, 0.1797, 0.5], ["Sb", "2c", 0.5, 0, 0.5]], "relaxed_in": "r²SCAN", "starting_structure": "a calculated one from the Alexandria database"}, "values": {"mean_charges_e": {"Sc": 1.29, "Ga": -1.26, "Sb": -1.49}, "charges_of_unlike_sites_e": {"Ga1": -1.37, "Ga2": -1.36, "Ga3": -1.1}, "mean_basin_volumes_Å3": {"Sc": 12.7, "Ga": 24.8, "Sb": 32.1}}, "ground_state": {"method": "r²SCAN", "program": "our DFT code", "energy_above_hull_meV_per_atom": 131, "magnetic_order": "antiferromagnetic"}, "run_times": {"this_property": ["Our DFT code, r²SCAN single point with Bader charges (12 atoms, 400 k-points, spin-polarised): 40 s on 16 vCPUs (AMD EPYC)."]}}